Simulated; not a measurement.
{"formula": "Ba6PtRu2O12Cl2", "space_group": "P-3m1", "property": "effective masses", "method": {"name": "r²SCAN without spin–orbit coupling or phonons, as the bare bands' conductivity masses, averaged over each edge's carriers at 300 K", "program": "The DFT code and BoltzTraP2 26.3.1", "known_error": "We have no test on magnets or on bands as narrow as its electrons' and holes', whose masses depend strongly on the functional, and whose real carriers often hop as small polarons."}, "notes": ["A carrier's mass is the harmonic mean over directions.", "The distance to the next band is the least at one k-point, among the states within 0.1 eV of the edge.", "The masses are averaged over magnetic domains.", "Spin–orbit coupling on its heavy atoms can change the masses markedly.", "The moments are held in their order, which a real crystal may have lost at 300 K. Another order, even of nearly the same energy, can halve or double a heavy mass.", "Values are capped at 50 mₑ. A heavier mass is only rough, and the interpolation's noise can make it far too light.", "The remaining notes are on the crystal's structure and ground state.", "The magnetic orders were compared without spin–orbit coupling, which is strong on Ru, and can change which is lowest.", "r²SCAN can choose the wrong magnetic order, or give one to a crystal that really has none."], "caution": "Some of these results are doubtful; see the notes after them.", "values": {"electron_mass_mₑ": 4.2, "electron_masses_by_direction_mₑ": {"in the ab plane": 2.8, "along c": "over 50"}, "electron_density_of_states_mass_mₑ": 5.7, "effective_density_of_conduction_states_at_300_K_per_cm3": 3.4e+20, "distance_to_the_next_conduction_band_of_its_spin_eV": 0.03, "hole_mass_mₑ": 8.3, "hole_masses_by_direction_mₑ": {"in the ab plane": 5.6, "along c": "over 50"}, "hole_density_of_states_mass_mₑ": 9.0, "effective_density_of_valence_states_at_300_K_per_cm3": 6.8e+20, "distance_to_the_next_valence_band_of_its_spin_eV": 0.01}, "structure": {"cell": {"a": 5.825, "c": 15.143}, "sites": [["Ba", "2d", "1/3", "2/3", 0.081], ["Ba", "2d", "1/3", "2/3", 0.3644], ["Ba", "2d", "1/3", "2/3", 0.7863], ["Pt", "1a", 0, 0, 0], ["Ru", "2c", 0, 0, 0.1816], ["O", "6i", 0.1517, 0.8483, 0.9133], ["O", "6i", 0.1609, 0.8391, 0.2424], ["Cl", "2d", "1/3", "2/3", 0.5775]], "relaxed_in": "r²SCAN", "starting_structure": "a measured one from the Crystallography Open Database"}, "ground_state": {"method": "r²SCAN", "program": "dft", "energy_above_hull_meV_per_atom": 1, "magnetic_order": "antiferromagnetic"}, "notes_on_the_results": {"notes": ["Electrons: 2.84 mₑ in the ab plane and 110 along c, with a harmonic mean of 4.21. Their density-of-states mass, with all bands and valleys, is 5.72 mₑ. At the edge's own wavevector, the next band of its spin lies 0.06 eV higher. Among the states within 0.1 eV of the edge, that vertical distance falls to about 0.03 eV.", "Holes: 5.57 mₑ in the ab plane and 1000 along c, with a harmonic mean of 8.33. Their density-of-states mass, with all bands and valleys, is 9.02 mₑ. At the edge's own wavevector, the next band of its spin lies 0.14 eV lower. Among the states within 0.1 eV of the edge, that vertical distance falls to about 0.01 eV.", "The gap of these bands, 1.39 eV, is well under HSE06's, 2.64, so their edges may be other states than the real ones, or have other shapes.", "The magnetic cell is twice as large as the crystal's primitive cell. That folds the bands, so the next band can be the same one, brought from another wavevector.", "The remaining notes are on the crystal's structure and ground state.", "A non-collinear magnetic order, of which none was calculated, is likely to be lower.", "Without a U, the gap in r²SCAN of a compound with moments on an open d shell can be several times too narrow."]}, "run_times": {"this_property": ["r²SCAN single point with band energies, 8 runs (46 atoms, 96 k-points, spin-polarised): from 59 s (bands at 1 k-point) to 4.3 min (bands at 160 k-points) on 16 vCPUs (AMD EPYC), summing to 26 min.", "BoltzTraP2, band interpolation and Boltzmann transport (46 atoms, 26 bands, 403 irreducible k-points): 5 s on 4 vCPUs (AMD EPYC).", "Together these used 7.0 vCPU-hours."]}}